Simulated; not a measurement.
{"formula": "BaMn2O3", "space_group": "Immm", "property": "magnetic ordering temperature, exchange couplings and magnons", "method": {"name": "r²SCAN linear response, with a classical Monte Carlo", "program": "The DFT code and UppASD 6.0.2"}, "notes": ["The spins are turned slightly, with all the electrons free to relax, and the energy is mapped on E = −Σ J e·e over pairs of unit vectors, so a positive J favours parallel spins.", "The magnons are from linear spin-wave theory without anisotropy.", "The response leaves out the U with which the crystal was relaxed.", "The Curie–Weiss temperature is much rougher than an ordering temperature, and can have the wrong sign where couplings compete.", "A coupling's neighbours are the number of such pairs that an atom of its first site has, on average.", "With the same couplings, quantum spins S would have mean-field and Curie–Weiss temperatures (S + 1)/S times as large as these classical ones.", "The remaining notes are on the crystal's structure and ground state.", "In our tests on oxides of divalent Mn or Ni, the gap in r²SCAN with a U was mostly too narrow, by up to 1.8 eV.", "r²SCAN+U can choose the wrong magnetic order, or give one to a crystal that really has none."], "caution": "Some of these results are doubtful; see the notes after them.", "structure": {"cell": {"a": 3.546, "b": 4.381, "c": 10.973}, "sites": [["Ba", "2a", 0, 0, 0], ["Mn", "4i", 0, 0, 0.312], ["O", "2c", 0.5, 0.5, 0], ["O", "4j", 0.5, 0, 0.2043]], "relaxed_in": "r²SCAN+U (U = 1.7 eV on Mn)", "starting_structure": "a measured one from the Crystallography Open Database"}, "values": {"neel_temperature_K": 196, "mean_field_temperature_K": 382, "curie_weiss_temperature_K": -488, "model_keeps_the_order": true, "magnon_bandwidth_meV": 45, "fastest_magnon_speed_km_per_s": 17, "slowest_magnon_speed_km_per_s": 5.6, "mean_spins_with_what_they_induce_μB": {"Mn": 4.88}, "chief_couplings": [{"pair": "Mn–Mn", "distance_Å": 3.13, "neighbours": 4, "spins": "half opposed", "J_meV": -5.5}, {"pair": "Mn–Mn", "distance_Å": 3.55, "neighbours": 2, "spins": "opposed", "J_meV": -24.5}, {"pair": "Mn–Mn", "distance_Å": 4.13, "neighbours": 1, "spins": "opposed", "J_meV": -26.8}, {"pair": "Mn–Mn", "distance_Å": 4.38, "neighbours": 2, "spins": "opposed", "J_meV": -12.4}, {"pair": "Mn–Mn", "distance_Å": 5.91, "neighbours": 4, "spins": "half opposed", "J_meV": 0.31}, {"pair": "Mn–Mn", "distance_Å": 6.02, "neighbours": 2, "spins": "parallel", "J_meV": -1.0}]}, "measured": ["The measured magnetic order is antiferromagnetic, at 3 K, by neutron diffraction, on a powder (Valldor et al., arXiv:1010.1183, 2010).", "The measured Néel temperature is 184 K, from the heat capacity, on a single crystal (Valldor et al., arXiv:1010.1183, 2010).", "A real order can be non-collinear, or repeat over a longer distance than any of the few arrangements that are calculated."], "ground_state": {"method": "r²SCAN+U", "program": "dft", "energy_above_hull_meV_per_atom": 0, "magnetic_order": "antiferromagnetic"}, "notes_on_the_results": {"notes": ["In this calculation it is an insulator.", "All of one atom's couplings add up to: Mn +101 meV. In such a sum each counts as positive where it favours this order. The model fades them out between 7 and 14 Å, and each sum is of the faded ones, though the chief couplings are given whole. In the model, parallel spins lie 112 meV per spin above this order, with the structure held.", "In the model this order is stable against every small turn, so no spiral, canting or other order lies lower.", "In one direction its order has next to no stiffness, since its layers or chains are hardly coupled or since couplings cancel, and a lone layer or chain of such spins never quite orders. So the Monte Carlo's figure is only an estimate: the temperature at which the order spreads across the finite sample that was simulated, or across one of its layers. Whether and where the real crystal orders would depend on its anisotropy and on quantum fluctuations, which are left out.", "The response is on a k-mesh of 125 points, with a smearing of 0.05 eV.", "For Cr, Mn, Fe and Ni, r²SCAN's couplings are usually too strong (judging by Alaei et al., arXiv:2504.15764). Classical spins order too low, which partly hides that in the temperature.", "The remaining notes are on the crystal's structure and ground state.", "In its magnetic order, a distortion strains the crystal by up to 0.4%, which is averaged out in the structure that is given."]}, "run_times": {"this_property": ["r²SCAN single point (12 atoms, 96 k-points, spin-polarised, light settings): 10 s on 4 vCPUs (AMD EPYC).", "r²SCAN single point with exchange couplings (12 atoms, 5×5×5 k-mesh, spin-polarised): 4.2 min on 16 vCPUs (Intel Xeon).", "UppASD, classical Heisenberg Monte Carlo temperature scan with the model's ground state and spin waves (4 spins and 540 couplings per cell, supercells of some thousands of spins): 4.0 min on 2 vCPUs (AMD EPYC).", "Together these used 75 vCPU-minutes."]}}